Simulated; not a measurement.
{"formula": "BaTbAgTe3", "space_group": "Cmcm", "property": "barrier to an ion's migration", "of": {"ion": "Ag", "charge": 1, "mechanism": "vacancy", "path": "the easiest"}, "method": {"name": "r²SCAN+rVV10 in a supercell, on paths from nudged elastic bands in the learned potential PET-OMat", "program": "Our DFT code, with UPET 0.3.1 and ASE 3.30 for the paths", "known_error": ""}, "notes": ["The barrier is the least energy, above the lowest form of one isolated vacancy, at which the hops that were found join into an endless path. The energy to make the vacancy, its binding to other defects, and zero-point motion are left out.", "The supercell has 60 atoms and repeats every 11.4 Å, with the crystal's lattice held. The vacancy is made by removing Ag⁺, against a uniform background charge, so no polaron goes with it.", "Each energy has its own size correction, for the strain between the defect and its periodic copies, which the potential finds in a cell of 240 atoms.", "The search follows a limited number of forms and hops, and can miss a lower path.", "Fixed settings of the search for hops, unless a run says otherwise: BFGS relaxes the defect's forms to 0.015 eV/Å or for 150 steps, whichever comes first. Each hop is first relaxed halfway along, in up to 5 of the roomiest ways past the atoms in between. Only hops that may bear on a barrier, and a few more, get a band, by one of those ways. Another way gets one only if its middle lies below that band's top, so a lower way can be missed. A band starts with 5 to 9 images between its ends, and has springs of 1 eV/Å² and the improved tangent. FIRE moves it to 0.3 eV/Å or for 25 steps, and then, with its top image climbing and looser limits for the others, to 0.04 eV/Å or for 80 steps. A band that passes a resting place is split there. A top image that hasn't settled is then moved on its own, by BFGS. A hop is given up if its ends relax to other places, if over 0.12 eV/Å is left on its top image, or if an atom jumps over 2.2 Å between images. In a larger cell BFGS relaxes each form and saddle to 0.01 eV/Å or for 110 steps, with a saddle kept from moving along its unstable mode, or along its band if none is found. It counts as lost there if its fastest atom's distance to one of its 4 nearest neighbours changes by over 0.3 Å. Any band still running 120 minutes into the search is stopped, and so is any relaxation at 180 minutes.", "Fixed settings of the denser bands in PET-OMat: up to 12 hops that still have no saddle, and may decide the easiest path or the barrier that was asked for, get such bands from two starts, and keep the lower. Those have 7 to 35 images between their ends, whatever number the run has set, and springs of 5 eV/Å². FIRE moves them whole for up to 250 steps, and only then do their top images climb, by BFGS. They are given up 220 minutes into the search, and in this potential the search's other two limits on time are 180 minutes longer than usual.", "Fixed settings of DFT's correction of a hop: it takes up to 10 quasi-Newton steps, which start from the potential's force constants and move no atom over 0.2 Å. They end once the next is predicted to change the energy by under 0.02 eV, or 0.06 after the last that is allowed, and that change is added. A saddle whose first forces reach 0.15 eV/Å (rms) is also tested by a step off it, if any step is left.", "The values leave out spin–orbit coupling.", "The remaining notes are on the crystal's structure and ground state.", "Tb is calculated as trivalent, with its 4f electrons held in the core, so their moment and levels are left out. Its PAW file is pslibrary's, regenerated with an added f projector that was set by agreement with VASP.", "r²SCAN+rVV10 puts Cu's and Ag's filled d levels too high, so such a compound's gap is typically 0.6 to 1.1 eV too narrow, and can close.", "With spin–orbit coupling a gap in r²SCAN+rVV10 is usually too narrow, so it needn't be nearer the real one than the gap without.", "The ground state's values with spin–orbit coupling are our DFT code's without it, plus the changes that VASP finds in r²SCAN, since our DFT code can't add it with our PAW files that hold 4f electrons in the core."], "caution": "Some of these results are doubtful; see the notes after them.", "structure": {"cell": {"a": 4.503, "b": 14.973, "c": 11.418}, "sites": [["Ag", "4c", 0, 0.4686, 0.25], ["Ba", "4c", 0, 0.755, 0.25], ["Tb", "4a", 0, 0, 0], ["Te", "4c", 0, 0.0799, 0.25], ["Te", "8f", 0, 0.3606, 0.0515]], "relaxed_in": "r²SCAN+rVV10", "starting_structure": "a calculated one from the Open Quantum Materials Database"}, "values": {"barrier_eV": 1.35, "path_crosses_the_crystal": "along a", "hops_calculated_in_DFT": [{"between": "two Ag sites", "length_Å": 4.5, "direction": "along a", "saddle_above_the_lowest_form_eV": 1.35}], "neighbours_of_the_moving_ion": {"at_the_limiting_saddle": "1 Te at 2.66 Å and 1 Ba at 3.08 Å", "nearest_other_atom_there": "Tb at 3.10 Å", "nearest_Te_there_had_they_not_moved": "2.32 Å", "nearest_Te_when_it_is_on_its_lattice_site": "4 at 2.79 Å"}, "size_correction_in_the_barrier_eV": -0.03, "by_the_learned_potential_alone": {"barrier_eV": 1.32, "energies_along_the_limiting_hop_without_size_correction_eV": [0.0, 0.17, 0.49, 0.88, 1.21, 1.35, 1.19, 0.86, 0.48, 0.16, 0.0], "limiting_hop_bows_by_Å": 0.7}}, "ground_state": {"method": "r²SCAN+rVV10", "program": "our DFT code", "energy_above_hull_meV_per_atom": 0, "magnetic_order_without_4f_moments": "none"}, "notes_on_the_results": {"notes": ["The potential's own figures, the neighbours at the saddle and the size corrections come from structures that the learned potential PET-OMat relaxed and DFT didn't. The potential was trained on PBE, and has no notion of charge.", "For the vacancy and the saddle, DFT's energy is that of a structure which the potential relaxed and DFT didn't, since DFT's forces on it were already small.", "On the potential's vacancy and saddle, r²SCAN+rVV10 found forces of 0.04 eV/Å (rms), for which the change from relaxing, under 0.02 eV, was only estimated.", "Of 4 candidate hops, the potential has a finished band for each. With no correction for the cell's size, it has the limiting hop's top at 1.35 eV. The lowest hops that this calculation left to the potential are one of 7.33 Å, with its top at 1.96 eV by a path that bows 2.9 Å; one of 7.82 Å along ⟨110⟩, at 1.97 eV by a path that bows 3.8 Å; one of 5.79 Å in the bc plane, at 1.99 eV.", "By the potential alone, on structures that it relaxed and with its size corrections, joining hops into one network in the ab plane takes 0.61 eV more than its own easiest path. As the potential relaxes it, the path of that network's highest hop bows 3.8 Å, so there may be other ways between its ends, which weren't followed.", "Joining hops into one network in all three directions takes 2.02 eV, by a calculation that rests partly on structures which only the potential relaxed. As the potential relaxes it, the path of the 2.02 eV hop bows 2.9 Å, so there may be other ways between its ends, which weren't followed.", "To the potential this lattice is squeezed, with a mean pressure of 1.2 GPa, which can shift its own values.", "In the supercell the potential has 1.35 eV for the saddle that limits its own easiest path, and on the same structures, with no atom moved, a second potential, MACE-MPA-0, has 1.31 eV.", "The remaining notes are on the crystal's structure and ground state.", "The ground state's band edges weren't searched for again with spin–orbit coupling, so its gap with that may be too wide."]}, "run_times": {"this_property": ["The learned potential PET-OMat, relaxations and nudged elastic bands for a vacancy's hops, then single points of the smaller cell in MACE-MPA-0 (59 atoms, at least 4 paths, minima and saddles relaxed again with 239 atoms): 7.3 min on 16 vCPUs (AMD EPYC).", "The learned potential PET-OMat, finite-difference Hessian to precondition DFT's steps, 2 runs (59 atoms): 26 to 39 s each on 4 vCPUs.", "Our DFT code, r²SCAN+rVV10 single point, 2 runs (59 atoms, 4 k-points, charged cell): 27 to 28 s each on 16 vCPUs (AMD EPYC).", "Together these used 2.3 vCPU-hours."]}}